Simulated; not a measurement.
{"formula": "FePt4Zn3", "space_group": "Pmma", "property": "electric field gradients and quadrupole couplings", "method": {"name": "r²SCAN", "program": "dft", "known_error": "These runs use the DFT code's usual PAW data, as the ground state did."}, "notes": ["The gradients are for atoms at rest. Vzz is the tensor's principal value of largest size. A coupling is the size of eQVzz/h, for the isotope's tabulated quadrupole moment Q (Stone, IAEA, INDC(NDS)-0833, 2021). A site's number counts its element's sites in the structure's order.", "Spin–orbit coupling is left out, which can move the gradients at and beside Pt. In our tests it moved some heavy elements' by next to nothing, and Bi's in Bi₂Se₃ by over half.", "The gradients are those of the magnetic state, whose order, uneven filling of the orbitals or slight distortion can give a site a gradient or an asymmetry that the structure's symmetry forbids. Where it makes a site's atoms differ, the largest is given. An NQR line leaves out the hyperfine field of that order, which would split it.", "The remaining notes are on the crystal's structure and ground state.", "r²SCAN puts the magnetic metals Cr, Fe and Co too low in energy beside many of their compounds, so one that has been made can seem unstable, most of all where that element is among its competing phases.", "r²SCAN can give a metal moments that are too large, or that the real one lacks, and can choose the wrong order."], "caution": "Some of these results are doubtful; see the notes after them.", "values": {"sites": {"Fe": {"Vzz_1e21_V_per_m2": -2.09, "asymmetry": 0.38}, "Pt1": {"Vzz_1e21_V_per_m2": 14.2, "asymmetry": 0.52, "Vzz_axis": "at 48° to its shortest bond (to Fe)"}, "Pt2": {"Vzz_1e21_V_per_m2": -7.91, "asymmetry": 0.66, "Vzz_axis": "along b (towards a neighbouring Pt)"}, "Zn1": {"Vzz_1e21_V_per_m2": -1.69, "asymmetry": 0.61, "isotope": "67Zn", "quadrupole_coupling_size_MHz": 4.99, "highest_NQR_line_MHz": 1.41}, "Zn2": {"Vzz_1e21_V_per_m2": 1.9, "asymmetry": 0.2, "isotope": "67Zn", "quadrupole_coupling_size_MHz": 5.59, "highest_NQR_line_MHz": 1.66}, "Zn3": {"Vzz_1e21_V_per_m2": 1.52, "asymmetry": 0.22, "isotope": "67Zn", "quadrupole_coupling_size_MHz": 4.49, "highest_NQR_line_MHz": 1.33}}}, "structure": {"cell": {"a": 8.896, "b": 5.64, "c": 4.516}, "sites": [["Fe", "2a", 0, 0, 0], ["Pt", "4h", 0, 0.2492, 0.5], ["Pt", "4k", 0.25, 0.2493, 0.0879], ["Zn", "2b", 0, 0.5, 0], ["Zn", "2e", 0.25, 0, 0.5895], ["Zn", "2f", 0.25, 0.5, 0.5872]], "relaxed_in": "r²SCAN", "starting_structure": "a calculated one from the Alexandria database"}, "ground_state": {"method": "r²SCAN", "program": "dft", "energy_above_hull_meV_per_atom": 31, "magnetic_order": "ferromagnetic"}, "notes_on_the_results": {"notes": ["By Löwdin's projections in the DFT code, Pt1's d orbitals hold 9.26 electrons, and dxy + dx²−y² − (dxz + dyz)/2 − dz² is −0.05, with z along the axis of Vzz; Pt2's d orbitals hold 9.26 electrons, and dxy + dx²−y² − (dxz + dyz)/2 − dz² is +0.05, with z along the axis of Vzz. These counts move charge from anions to cations, so they compare only between sites with like neighbours, and to about 0.03 electron. A positive imbalance makes Vzz more positive, but uneven p orbitals, which aren't counted, often outweigh it.", "The gradient at Pt1 and Pt2 is what is left of large parts that cancel.", "At Fe, Zn1, Zn2 and Zn3, a coarser mesh of k-points may change the gradient by up to a quarter, or by 0.04 × 10²¹ V/m² where it is small.", "We haven't compared a gradient at Pt1 and Pt2 with measurement, so the known error doesn't cover it."]}, "run_times": {"this_property": ["r²SCAN single point with electric field gradients (16 atoms, 800 k-points, spin-polarised): 85 s on 16 vCPUs (Intel Xeon).", "r²SCAN single point with electric field gradients on a coarser k-mesh as a check (16 atoms, 384 k-points, spin-polarised): 1.7 min on 16 vCPUs (Intel Xeon).", "r²SCAN single point (16 atoms, 384 k-points, spin-polarised): 74 s on 16 vCPUs (AMD EPYC).", "Together these used 70 vCPU-minutes."]}}